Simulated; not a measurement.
{"formula": "Cs2Pa2PuTe6", "space_group": "C2/m", "property": "relaxed structure and formation energy", "method": {"name": "r²SCAN+rVV10", "program": "dft", "known_error": "On compounds of Pa to Cm in our tests, with or without rVV10, it missed over 50 measured formation enthalpies by 0.07 to 0.08 eV per atom and 147 volumes by 2.2% on average."}, "notes": ["A learned potential took the relaxation's first steps, and DFT finished it. No distortion of lower symmetry was looked for, except any that an order of spins or orbitals brings, so the crystal may be unstable against one.", "The values with spin–orbit coupling rest on a further run, with no atom moved and the spins started along c. All the others leave it out. With Pa to Cm we haven't tested the coupling's effect on the formation energy against measurement, and it can differ much between functionals and between programs.", "The hull is built from a list of measured and predicted phases of these elements, in the same method. Most of those were relaxed by a learned potential and then loosely by DFT, which in a few left the potential's cell as it was.", "In our tests the cohesive energies of Th to Cm missed by up to 1 eV per atom.", "The density takes Pu's mass number as 244.", "A label such as Te1 counts that element's sites, in the structure's order.", "The formation energy is relative to bcc Cs, tetragonal Pa, distorted δ-Pu (not its usual form, antiferromagnetic in r²SCAN+rVV10, unlike the real metal) and trigonal Te.", "Our list of phases has no other structure of this formula, so none was compared.", "Few compounds of Pa have been made, so a missing competing phase is likelier than usual.", "A partly filled 5f shell has several states in r²SCAN, and a calculation can end in one that is up to 0.1 eV per atom above the lowest, with another gap and another ranking of the magnetic orders. In our tests, r²SCAN's volumes for metals with moments on uranium, plutonium or americium ran from 6% too small to 15% too large.", "The moments on protactinium and plutonium are the spins alone, without the orbital moment, which opposes the spin and is usually as large or larger. The real moments on protactinium and plutonium, and their order, may be quite different, and in many such metals they vanish. With five 5f electrons plutonium's real moment is about 1 μB at most, and with six it is zero, so a larger spin here doesn't mean a larger real moment.", "Protactinium and plutonium have no stable isotopes, so this crystal is radioactive.", "r²SCAN+rVV10 can give a metal moments that are too large, or that the real one lacks, and can choose the wrong order."], "caution": "Some of these results are doubtful; see the notes after them.", "structure": {"cell": {"a": 7.82, "b": 13.554, "c": 9.397, "beta": 105.81}, "sites": [["Cs", "4g", 0, 0.1635, 0], ["Pa", "4h", 0, 0.3321, 0.5], ["Pu", "2c", 0, 0, 0.5], ["Te", "4i", 0.2814, 0, 0.3067], ["Te", "8j", 0.2353, 0.1696, 0.6941]], "relaxed_in": "r²SCAN+rVV10", "before_relaxation": {"source": "a calculated one from the Alexandria database", "space_group": "C2/m", "cell": {"a": 7.722, "b": 13.4, "c": 9.588, "beta": 105.33}, "sites": [["Cs", "4g", 0, 0.1643, 0], ["Pa", "4h", 0, 0.3331, 0.5], ["Pu", "2c", 0, 0, 0.5], ["Te", "4i", 0.2805, 0, 0.3088], ["Te", "8j", 0.2339, 0.1698, 0.6913]]}}, "values": {"formation_energy_eV_per_atom": -1.252, "energy_above_hull_meV_per_atom": 20, "cohesive_energy_eV_per_atom": 4.34, "band_gap_eV": 0.0, "states_at_fermi_level_per_eV_per_atom": 0.53, "unenhanced_sommerfeld_coefficient_mJ_per_K2_per_mol_of_atoms": 1.24, "density_g_per_cm3": 6.02, "volume_Å3_per_atom": 43.56, "magnetic_order": "ferromagnetic", "kind_of_order_is_decided_in_this_method": false, "net_moment_μB_per_formula_unit": 8.0, "formation_energy_with_spin_orbit_eV_per_atom": -1.231, "band_gap_with_spin_orbit_eV": 0.0, "states_at_fermi_level_with_spin_orbit_per_eV_per_atom": 0.64, "dimensions_of_bonding": 3, "is_polar": false, "nearest_neighbours_Å": {"Pa–Te": 3.11, "Pu–Te": 3.19, "Cs–Te": 3.8}, "neighbours": {"Cs": "6 Te (2 at 3.80, 2 at 3.81 and 2 at 3.82 Å)", "Pa": "6 Te (2 at 3.11 and 4 at 3.12 Å) [PaTe₆ octahedron]", "Pu": "6 Te (4 at 3.19 and 2 at 3.21 Å) [PuTe₆ octahedron, angles 87 to 93°]", "Te1": "2 Pa at 3.12 Å, 1 Pu at 3.21 Å and 2 Cs at 3.82 Å", "Te2": "2 Pa at 3.11 and 3.12 Å, 1 Pu at 3.19 Å and 2 Cs at 3.80 and 3.81 Å"}, "lowest_mixture_of_other_formulas": [{"formula": "Cs2PaTe3", "space_group": "P2_1/c", "share_of_atoms": 0.545, "formation_energy_eV_per_atom": -1.298, "structure_is_by_analogy": true}, {"formula": "Pa7Te12", "space_group": "P-6", "share_of_atoms": 0.239, "formation_energy_eV_per_atom": -1.039, "structure_is_by_analogy": true}, {"formula": "Pu3Te4", "space_group": "I-43d", "share_of_atoms": 0.212, "formation_energy_eV_per_atom": -1.486, "structure_is_by_analogy": true}, {"formula": "Pa7Te", "space_group": "Fm-3m", "share_of_atoms": 0.003, "formation_energy_eV_per_atom": -0.245, "structure_is_from": "Alexandria"}], "energy_above_that_mixture_meV_per_atom": 20}, "notes_on_the_results": {"notes": ["The states at the Fermi level are averaged over about 0.1 eV. Its bands overlap so little that this average may be what gives it most of them, so they and the Sommerfeld coefficient are only rough.", "Through its 6 Te, Pa shares edges with 3 Pa and 3 Pu. Through its 6 Te, Pu shares edges with 6 Pa. That count leaves out Cs.", "The magnetic order is undecided, since an order that lay near or below parallel spins in rougher runs has no final run on this structure.", "Relaxing the crystal in its magnetic order failed or led to another order, so its structure is not its own minimum.", "A distortion to a lower symmetry shifts atoms by up to 0.02 Å, which is averaged out in the structure that is given.", "Any gap is under 0.05 eV, as the valence and conduction bands touch or nearly do. They are at most 0.01 eV apart. DFT can miss strong correlation in the 5f bands of protactinium and plutonium, so the real states at the Fermi level may be quite different."]}, "run_times": {"relaxation_and_ground_state": ["The learned potential PET-OMat, first guess at the structure, which DFT may not use (11 atoms): 4 s on 4 vCPUs (AMD EPYC).", "r²SCAN+rVV10 single point (11 atoms, 3×3×3 k-mesh, spin-polarised): 6.1 min on 4 vCPUs (Intel Xeon).", "r²SCAN+rVV10 single point, 38 runs (light settings): from 44 s (11 atoms, 80 k-points, spin-polarised) to 59 min (22 atoms, 40 k-points, spin-polarised) on 16 vCPUs, summing to 8.8 h.", "r²SCAN+rVV10 single point, 3 runs (spin-polarised): from 37 min to 1.8 h (both of those: 22 atoms, 120 k-points) on 32 vCPUs (Intel Xeon), summing to 3.4 h.", "r²SCAN+rVV10 relaxation, with its SCF unconverged, 9 runs (spin-polarised): from 6.2 min (11 atoms, 96 k-points) to 50 min (22 atoms, 120 k-points) on 16 vCPUs (Intel Xeon), summing to 2.7 h.", "r²SCAN+rVV10 relaxation, 3 runs (spin-polarised): from 9.7 min (11 atoms, 245 k-points, 2 steps) to 45 min (11 atoms, 80 k-points, 8 steps) on 16 vCPUs (Intel Xeon), summing to 74 min.", "r²SCAN+rVV10 relaxation, 11 runs (spin-polarised): from 31 min (11 atoms, 96 k-points, 10 steps) to 3.3 h (22 atoms, 120 k-points, 6 steps) on 32 vCPUs (Intel Xeon), summing to 18 h.", "r²SCAN+rVV10 single point, with its SCF unconverged, 5 runs (spin-polarised): from 2.6 min (11 atoms, 84 k-points, light settings) to 51 min (22 atoms, 120 k-points) on 16 vCPUs (Intel Xeon), summing to 74 min.", "r²SCAN+rVV10 relaxation, stopped by an error (22 atoms, 120 k-points, spin-polarised): 20 min on 16 vCPUs (Intel Xeon).", "r²SCAN+rVV10 single point with band energies, with its SCF unconverged, 3 runs (11 atoms, 245 k-points, spin-polarised): from 14 min (bands at 82 k-points) to 17 min (bands at 294 k-points) on 16 vCPUs (Intel Xeon), summing to 46 min.", "r²SCAN+rVV10 single point with band energies, 3 runs (11 atoms, 245 k-points, spin-polarised): from 17 min (bands at 82 k-points) to 28 min (bands at 294 k-points) on 32 vCPUs (Intel Xeon), summing to 68 min.", "r²SCAN+rVV10 single point with density of states (11 atoms, 48 k-points, 384-point k-mesh for the density of states, spin-polarised): 10 min on 16 vCPUs (Intel Xeon).", "r²SCAN+rVV10+SOC single point with density of states (11 atoms, 48 k-points, 384-point k-mesh for the density of states): 3.3 h on 16 vCPUs (Intel Xeon).", "Together these used 1018 vCPU-hours."]}}